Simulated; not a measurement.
{"title": "The resistivity that dilute C adds to TiSi", "method": "Plane-wave PAW DFT in our DFT code, at 570 eV with a Fermi–Dirac smearing of 0.1 eV. In a small cell of 64 sites, r²SCAN relaxed each defect from one or more shaken starts with no symmetry, and the lowest end was searched for lower electronic and magnetic states in each functional but LAK, which is run without spin, and only where r²SCAN finds no moment. A moment that gains under 0.01 eV is dropped. That form, and up to two within 0.2 eV of it, were then relaxed with their symmetry held in a large cell of 192 sites at the crystal's own lattice, which chose between them. The resistivity is that of a lone defect in the infinite metal, to all orders in the large cell's self-consistent potential (on 3×3×3 k-points), and is averaged over its equivalent sites and orientations. One at.% is one defect for each 100 of the crystal's atoms. At the Ti site, a separate search in that small cell began with the guest in holes beside the empty site, or in the place of an unlike neighbour that had moved onto it. A few of its lowest new ends were further starts, and were ranked in the large cell too. One is taken if it's lower by about 0.02 eV or more. At the Ti site, a lower form of another sort, with the guest well off that site or a host atom off its own, is given separately, as a pair. Its gain is from the final runs, while the energies of the next lowest ends are the relaxations', so the two can differ. PBEsol, RPBE and LAK take the same structure, scaled to their own volume of the crystal. It's the cold, dilute limit, with no phonons, clusters or Kondo effect, and with no spin–orbit coupling unless that is named.", "our tests": "In our r²SCAN tests on about ten symmetric defects in six good metals, a denser mesh or a smearing of 0.04 eV changed the resistivity by at most 2%, and a cell of half the size by at most 4% (or 5% for one very weak scatterer). On 28 impurities' places, about twice as many fresh starts of the same kinds found nothing lower by more than about 0.01 eV, but other kinds of start often did. The functionals' spread is no bound on the error. Every guest between the sites also had a separate search, which began with it in a host atom's place. That found a lower form for about one in twelve, all in compounds, and their records give that form or tell of it. About half of all the guests between the sites also had a wider search in VASP, which led to a form lower than ours for about 4% of them, so some of the rest probably have one too. Where H, B, C, N, O, F, P, S, Cl or Ar stands for a host atom, it was also searched from farther off that site. That found a lower form or pair at about one site in five, as their records say. Other guests had that search only in a few roomy hosts. About 600 of the searched sites also had a wider search in VASP, which led to a still lower form or pair at about 4% of them, so some of the rest probably have one too.", "lab check": "This method passed its lab check on elemental metals. The main method differed from the measured residual resistivities of 67 solutes and vacancies, in 12 elemental metals, by 30% on average, where our limit for passing is 35%. The 6 vacancies were off by a factor of 1.6 on average (5 too high), and the 12 solutes in cobalt by a factor of 1.6 on average (11 too low). The worst was a magnetic solute, too low by a factor of 4.9 in r²SCAN, but within a quarter in three other functionals. The main method differed from 6 less certain values, among them Ru's only two, by a factor of 2.3 on average. We found no measurement for Rh, Ir or a compound.", "host": {"formula": "TiSi", "structure": "FeB type", "space group": "Pnma (62)", "a, b and c in r²SCAN, Å": [6.508, 3.631, 4.991]}, "defects": [{"defect": "C between the sites", "the added resistivity in the dilute limit, in µΩ·cm per at.%, as a mean over directions": {"r²SCAN": 32.7, "PBEsol": 32.0, "RPBE": 33.1, "LAK": 34.8}, "the methods' range, as % of their mean": 8, "that resistivity along each axis, in r²SCAN": {"a": 34.3, "b": 32.5, "c": 31.3}, "that resistivity from the small cell, in r²SCAN": {"relaxed": 36.9}, "the relaxed defect, in r²SCAN": {"nearest atoms' distances from it, Å (and those of their sites in the perfect crystal)": ["1 Si at 1.92 (1.88)", "1 Si at 1.93 (1.88)", "2 Ti at 2.00 (1.82)"], "largest move of a host atom, Å": 0.18, "swelling of the crystal at a fixed number of sites, Å³, from the stress": 5.4, "Bader charge, e": -2.35, "host atoms' median Bader charges, e": {"Ti": 1.26, "Si": -1.26}}, "search": {"starts": 7, "of which ended in this form": 4, "next lowest ends, in r²SCAN": [{"eV higher, in the large cell": 0.03, "nearest atoms": {"Ti": 4, "Si": 2}, "shortest distance, Å": 1.98}]}, "doubts": ["Some of these results are doubtful; see the notes after them."], "notes_on_the_results": {"doubts": ["Defects add very much in this crystal, as they do in semimetals. The value is only the slope at vanishing concentration, with the pure, cold crystal's Fermi level. A whole at.% would shift and blur the bands, and may add far less, as it may at room temperature.", "Another form lies within 0.04 eV, and may be the real one."]}}, {"defect": "C bound to a vacancy on the Ti site", "the added resistivity in the dilute limit, in µΩ·cm per at.%, as a mean over directions": {"r²SCAN": 87.8, "PBEsol": 83.4, "RPBE": 86.1, "LAK": 88.4}, "the methods' range, as % of their mean": 6, "that resistivity along each axis, in r²SCAN": {"a": 91.5, "b": 87.3, "c": 84.6}, "that resistivity from the small cell, in r²SCAN": {"relaxed": 94.9, "with the host's atoms left on their sites": 119.0}, "the relaxed defect, in r²SCAN": {"nearest atoms' distances from it, Å (and those of their sites in the perfect crystal)": ["2 Si at 2.01 (2.23)", "1 Si at 2.06 (2.35)", "1 Ti at 2.21 (2.22)", "2 Ti at 2.23 (2.27)"], "largest move of a host atom, Å": 0.4, "distance from the site's middle, Å": 1.51, "swelling of the crystal at a fixed number of sites, Å³, from the stress": -3.8, "Bader charge, e": -2.28, "host atoms' median Bader charges, e": {"Ti": 1.26, "Si": -1.26}}, "search": {"starts": 7, "of which ended in this form": 2, "next lowest ends, in r²SCAN": [{"eV higher, in the small cell": 0.23, "nearest atoms": {"Si": 2, "Ti": 3}, "shortest distance, Å": 1.89}, {"eV higher, in the small cell": 0.35, "nearest atoms": {"Si": 2, "Ti": 3}, "shortest distance, Å": 1.96}, {"eV higher, in the small cell": 0.9, "nearest atoms": {"Si": 4, "Ti": 3}, "shortest distance, Å": 2.03}]}, "doubts": ["Some of these results are doubtful; see the notes after them."], "notes_on_the_results": {"doubts": ["Defects add very much in this crystal, as they do in semimetals. The value is only the slope at vanishing concentration, with the pure, cold crystal's Fermi level. A whole at.% would shift and blur the bands, and may add far less, as it may at room temperature.", "In r²SCAN it's only metastable, since the same atoms are 0.27 eV lower as a pair: C in a hole 2.9 Å from a vacancy on the Ti site."]}}, {"defect": "C on the Si site", "the added resistivity in the dilute limit, in µΩ·cm per at.%, as a mean over directions": {"r²SCAN": 7.54, "PBEsol": 7.34, "RPBE": 7.43, "LAK": 7.68}, "the methods' range, as % of their mean": 5, "that resistivity along each axis, in r²SCAN": {"a": 7.95, "b": 7.09, "c": 7.59}, "that resistivity from the small cell, in r²SCAN": {"relaxed": 7.5, "with the host's atoms left on their sites": 3.61}, "the relaxed defect, in r²SCAN": {"nearest atoms' distances from it, Å (and those of their sites in the perfect crystal)": ["2 Si at 2.32 (2.42)", "1 Ti at 2.36 (2.52)", "2 Ti at 2.37 (2.54)", "2 Ti at 2.44 (2.59)", "1 Ti at 2.69 (2.73)", "1 Ti at 2.80 (2.81)"], "largest move of a host atom, Å": 0.18, "swelling of the crystal at a fixed number of sites, Å³, from the stress": -11.0, "Bader charge, e": -1.77, "host atoms' median Bader charges, e": {"Ti": 1.26, "Si": -1.26}}, "search": {"starts": 7, "of which ended in this form": 7}, "doubts": ["Some of these results are doubtful; see the notes after them."], "notes_on_the_results": {"doubts": ["Defects add very much in this crystal, as they do in semimetals. The value is only the slope at vanishing concentration, with the pure, cold crystal's Fermi level. A whole at.% would shift and blur the bands, and may add far less, as it may at room temperature."]}}], "lower pairs": [{"defect": "C in a hole 2.9 Å from a vacancy on the Ti site", "the added resistivity in the dilute limit, in µΩ·cm per at.%, as a mean over directions": {"r²SCAN": 104.0, "PBEsol": 97.0, "RPBE": 101.0, "LAK": 109.0}, "the methods' range, as % of their mean": 12, "its energy less that of C bound to a vacancy on the Ti site, which has the same atoms, eV": {"r²SCAN": -0.27, "PBEsol": -0.09, "RPBE": -0.24}, "that resistivity along each axis, in r²SCAN": {"a": 113.0, "b": 102.0, "c": 97.9}, "that resistivity from the small cell, in r²SCAN": {"relaxed": 103.0, "with the host's atoms left on their sites": 104.0}, "the relaxed defect, in r²SCAN": {"nearest atoms' distances from it, Å (and those of their sites in the perfect crystal)": ["1 Si at 1.89 (1.91)", "1 Si at 1.90 (1.92)", "2 Ti at 2.01 (1.83)"], "largest move of a host atom, Å": 0.19, "distance from the site's middle, Å": 2.9, "swelling of the crystal at a fixed number of sites, Å³, from the stress": 2.9, "Bader charge, e": -2.41, "host atoms' median Bader charges, e": {"Ti": 1.26, "Si": -1.26}}, "search": {"starts": 9, "of which ended in this form": 1, "next lowest ends, in r²SCAN": [{"eV higher, in the large cell": 0.14, "nearest atoms": {"Si": 2, "Ti": 2}, "shortest distance, Å": 1.88}, {"eV higher, in the large cell": 0.27, "nearest atoms": {"Si": 3, "Ti": 3}, "shortest distance, Å": 2.01}]}, "doubts": ["Some of these results are doubtful; see the notes after them."], "notes_on_the_results": {"doubts": ["Defects add very much in this crystal, as they do in semimetals. The value is only the slope at vanishing concentration, with the pure, cold crystal's Fermi level. A whole at.% would shift and blur the bands, and may add far less, as it may at room temperature."]}}], "where it sits": {"about": "Each place's energy over the lowest one's, in eV, with any host atom that it replaces returned to the crystal. Vibrations are left out, and this doesn't say how much dissolves. The energies depend on the host's chemical potentials, and are given at the two outer bounds, where one of its own point defects costs nothing. A compound that forms a second phase first can stop an eV or more short of either. A functional is left out if those defects lack it, or if in it they would form by themselves. A place that is lowest at both bounds is lowest at any composition, and otherwise these don't settle it.", "at the bound that is rich in Ti": {"between the sites": {"r²SCAN": 1.73, "PBEsol": 1.75, "RPBE": 1.6}, "bound to a vacancy on the Ti site": {"r²SCAN": 5.38, "PBEsol": 5.29, "RPBE": 4.95}, "on the Si site": {"r²SCAN": 0.0, "PBEsol": 0.0, "RPBE": 0.0}, "in a hole 2.9 Å from a vacancy on the Ti site": {"r²SCAN": 5.1, "PBEsol": 5.2, "RPBE": 4.71}}, "at the bound that is rich in Si": {"between the sites": {"r²SCAN": 0.14, "PBEsol": 0.0, "RPBE": 0.09}, "bound to a vacancy on the Ti site": {"r²SCAN": 0.27, "PBEsol": 0.21, "RPBE": 0.24}, "on the Si site": {"r²SCAN": 1.92, "PBEsol": 1.59, "RPBE": 1.68}, "in a hole 2.9 Å from a vacancy on the Ti site": {"r²SCAN": 0.0, "PBEsol": 0.12, "RPBE": 0.0}}, "halfway between those": {"between the sites": {"r²SCAN": 0.0, "PBEsol": 0.08, "RPBE": 0.0}, "bound to a vacancy on the Ti site": {"r²SCAN": 1.89, "PBEsol": 1.96, "RPBE": 1.75}, "on the Si site": {"r²SCAN": 0.03, "PBEsol": 0.0, "RPBE": 0.0}, "in a hole 2.9 Å from a vacancy on the Ti site": {"r²SCAN": 1.62, "PBEsol": 1.87, "RPBE": 1.51}}}, "series": ["The resistivity of C between the sites in conductors for wiring (those whose own defects typically add over 60 µΩ·cm per at.%)", "The resistivity of foreign atoms between the sites of TiSi", "The resistivity of C in place of an atom in conductors for wiring (those whose own defects typically add over 60 µΩ·cm per at.%)", "The resistivity of foreign atoms on the Ti site of TiSi", "The resistivity of foreign atoms on the Si site of TiSi", "The resistivity of C paired with a vacancy or a displaced atom in conductors for wiring (those whose own defects typically add over 60 µΩ·cm per at.%)"], "structures, in r²SCAN": {"crystal": {"primitive vectors, Å": [[0.0, 3.6313, 0.0], [0.0, 0.0, 4.9906], [6.5078, 0.0, 0.0]], "atoms, Å": ["Ti 4.3989 0.9078 1.8552", "Ti 2.1089 2.7234 3.1354", "Ti 5.3628 2.7234 4.3505", "Ti 1.145 0.9078 0.6401", "Si 3.5399 0.9078 4.2686", "Si 2.9679 2.7234 0.722", "Si 6.2218 2.7234 1.7733", "Si 0.286 0.9078 3.2173"], "supercell, in primitive vectors": [[-3, 2, 0], [3, 2, 0], [0, -2, -2]]}, "C between the sites": {"place in the crystal, Å": [5.404, 0.908, 4.488], "nearest atoms, from there": ["C 0 0 0", "Si -1.901 0 -0.238", "Si 1.411 0 -1.313", "Ti -0.032 1.998 -0.122", "Ti -0.032 -1.998 -0.122", "Ti 2.15 0 1.106", "Ti -0.946 0 2.267", "Ti -0.983 0 -2.602", "Si 0.84 -1.867 2.319", "Si 0.84 1.867 2.319", "Si -2.45 -1.853 1.23", "Si -2.45 1.853 1.23", "Si 0.817 1.855 -2.72", "Si 0.817 -1.855 -2.72", "Ti 3.204 -1.819 -1.351", "Ti 3.204 1.819 -1.351", "Si 1.385 0 3.706", "Ti -3.286 1.829 -1.348", "Ti -3.286 -1.829 -1.348", "Si -1.915 3.686 -0.221", "Si -1.915 -3.686 -0.221", "Si 1.435 -3.688 -1.296", "Si 1.435 3.688 -1.296", "Ti -4.232 0 1.151", "Ti 2.252 3.653 1.138", "Ti 2.252 -3.653 1.138", "Ti 2.225 0 -3.849"]}, "C bound to a vacancy on the Ti site": {"place in the crystal, Å": [4.399, 0.908, 1.855], "nearest atoms, from there": ["C -1.505 0 0.157", "Si -0.696 0 2.052", "Si -1.182 1.619 -0.988", "Si -1.182 -1.619 -0.988", "Si 1.708 1.766 -0.074", "Si 1.708 -1.766 -0.074", "Si 2.349 0 1.359", "Si -0.77 0 -2.679", "Ti -2.35 1.737 1.272", "Ti -2.35 -1.737 1.272", "Ti 0.982 -1.842 -2.519", "Ti 0.982 1.842 -2.519", "Ti 0.995 1.838 2.529", "Ti 0.995 -1.838 2.529", "Ti 3.255 0 -1.205", "Ti -3.272 0 -1.166", "Ti 0.009 3.664 -0.011", "Ti 0.009 -3.664 -0.011", "Si 2.396 0 -3.623", "Si -1.4 -1.738 3.793", "Si -1.4 1.738 3.793", "Si -0.872 3.603 2.394", "Si -0.872 -3.603 2.394", "Si -4.257 0 1.404", "Si -0.871 -3.613 -2.553", "Si -0.871 3.613 -2.553"]}, "C on the Si site": {"place in the crystal, Å": [3.54, 0.908, 4.269], "nearest atoms, from there": ["C 0.044 0 -0.03", "Si -0.56 -1.733 1.389", "Si -0.56 1.733 1.389", "Ti 1.722 1.672 0.065", "Ti 1.722 -1.672 0.065", "Ti 0.797 0 -2.266", "Ti -1.366 1.683 -1.088", "Ti -1.366 -1.683 -1.088", "Ti 0.867 0 2.534", "Ti -2.395 0 1.335", "Si 3.287 0 -1.055", "Si -3.289 0 -1.054", "Si -0.006 3.593 0.004", "Si -0.006 -3.593 0.004", "Si -0.567 1.806 -3.527", "Si -0.567 -1.806 -3.527", "Si 2.659 1.794 -2.493", "Si 2.659 -1.794 -2.493", "Si 2.68 -1.81 2.471", "Si 2.68 1.81 2.471", "Ti 4.12 0 1.358", "Ti -2.394 0 -3.619", "Ti 0.851 3.617 -2.407", "Ti 0.851 -3.617 -2.407", "Ti -1.419 -1.806 3.828", "Ti -1.419 1.806 3.828"]}, "C in a hole 2.9 Å from a vacancy on the Ti site": {"place of the site that lost its atom, Å": [4.399, 0.908, 1.855], "nearest atoms, from there": ["Si -0.805 0 2.254", "Si -1.329 1.762 -1.073", "Si -1.329 -1.762 -1.073", "Si 1.716 1.815 -0.074", "Si 1.716 -1.815 -0.074", "Si 2.335 0 1.329", "Si -0.827 0 -2.562", "C 1.027 0 2.713", "Ti -2.301 1.825 1.299", "Ti -2.301 -1.825 1.299", "Ti 0.965 -1.842 -2.524", "Ti 0.965 1.842 -2.524", "Ti 0.982 2.002 2.541", "Ti 0.982 -2.002 2.541", "Ti 3.215 0 -1.198", "Ti -3.252 0 -1.22", "Ti -0.001 3.681 0.004", "Ti -0.001 -3.681 0.004", "Si -4.094 0 1.368", "Si 2.387 0 -3.616", "Si -0.909 3.675 2.408", "Si -0.909 -3.675 2.408", "Si -1.436 -1.824 3.85", "Si -1.436 1.824 3.85", "Si -0.887 -3.617 -2.554", "Si -0.887 3.617 -2.554", "Ti 3.162 0 3.747", "Ti 0.066 0 4.904", "Si 1.853 -1.868 4.97", "Si 1.853 1.868 4.97"]}}, "run_times": ["r²SCAN relaxation of the perfect crystal in our DFT code (8 atoms): 20 s on 8 vCPUs (AMD EPYC).", "r²SCAN relaxations from several starts, without symmetry, in our DFT code, 5 runs (64 to 65 atoms): 335 to 2,227 s each on 16 vCPUs (AMD EPYC, Intel Xeon, Intel Xeon 6975P-C).", "r²SCAN relaxation in our DFT code, 6 runs (192 to 193 atoms): 298 to 1,695 s each on 16 vCPUs (AMD EPYC, Intel Xeon, Intel Xeon 6975P-C).", "r²SCAN search for lower electronic states in our DFT code, 4 runs (64 to 65 atoms): 359 to 2,124 s each on 16 vCPUs (AMD EPYC, Intel Xeon, Intel Xeon Platinum 8488C).", "PBEsol stresses of the perfect crystal, for its volume, in our DFT code (8 atoms): 35 s on 8 vCPUs (AMD EPYC).", "PBEsol search for lower electronic states in our DFT code, 4 runs (64 to 65 atoms): 166 to 372 s each on 16 vCPUs (AMD EPYC, Intel Xeon, Intel Xeon 6975P-C).", "RPBE stresses of the perfect crystal, for its volume, in our DFT code (8 atoms): 35 s on 8 vCPUs (AMD EPYC).", "RPBE search for lower electronic states in our DFT code, 4 runs (64 to 65 atoms): 220 to 458 s each on 16 vCPUs (AMD EPYC, Intel Xeon, Intel Xeon 6975P-C, Intel Xeon Platinum 8488C).", "r²SCAN residual resistivity in our DFT code, 11 runs (64 to 193 atoms): 117 to 937 s each on 16 vCPUs (AMD EPYC, AMD EPYC 9755, AMD EPYC 9R45, Intel Xeon, Intel Xeon 6975P-C, Intel Xeon Platinum 8488C).", "PBEsol residual resistivity in our DFT code, 4 runs (192 to 193 atoms): 282 to 456 s each on 16 vCPUs (AMD EPYC, Intel Xeon 6975P-C).", "RPBE residual resistivity in our DFT code, 4 runs (192 to 193 atoms): 268 to 1,316 s each on 16 vCPUs (AMD EPYC, Intel Xeon, Intel Xeon 6975P-C).", "LAK stresses of the perfect crystal, for its volume, in our DFT code (8 atoms): 43 s on 8 vCPUs (AMD EPYC).", "LAK residual resistivity in our DFT code, 4 runs (192 to 193 atoms): 545 to 756 s each on 16 vCPUs (AMD EPYC, Intel Xeon, Intel Xeon 6975P-C).", "r²SCAN single point on the perfect supercell in our DFT code, 2 runs (64 to 192 atoms): 17 to 35 s each on 16 vCPUs (AMD EPYC).", "PBEsol single point on the perfect supercell in our DFT code (192 atoms): 50 s on 16 vCPUs (AMD EPYC).", "RPBE single point on the perfect supercell in our DFT code (192 atoms): 30 s on 16 vCPUs (AMD EPYC).", "r²SCAN stresses of the perfect crystal, for its volume, in our DFT code (8 atoms): 40 s on 8 vCPUs (AMD EPYC)."]}